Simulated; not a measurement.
{"material": "Hf0.5Zr0.5O2 with Er on 6.25% of the cation sites and compensating vacancies on 1.56% of the O sites, stress-free", "series": ["Hf0.5Zr0.5O2 with 2 X on cation sites and 1 anion vacancy, in a cell of 32 formula units, stress-free: the element X changes", "Fluorite oxides with 2 Er on cation sites and 1 anion vacancy, in a cell of 32 formula units, stress-free: the host changes", "Hf0.5Zr0.5O2 with 2n Er on cation sites and n anion vacancies, in a cell of 32 formula units, stress-free: the number n changes"], "method": "Plane-wave PAW DFT in our DFT code, with static nuclei, in a neutral periodic cell of 32 formula units, Hf15Zr15Er2O63. Structures were searched with the learned potential PET-MAD, which also proposed the steps, and relaxed on r²SCAN+rVV10's forces at the k-point (¼, ¼, ¼). Values in r²SCAN, PBEsol and LDA are each relaxed again in that functional, on its own lattice, and HSE06's are single points on the r²SCAN+rVV10 structures. Energies, gaps and charges are taken on four k-points that include Γ, after a search for lower electronic states, which also tries spin in the main method, and in the others if the gap is narrow. A gap is between the last filled and the first empty level there, a defect's included. The smooth cutoff is centred at 570 eV, or 510 eV in HSE06. The cell's edges are free and its angles held. The polar phase's long axis is a, its polar and spacer layers alternate along b, and its polar axis is c. Space groups are those of the pure oxides. The starting state was tested for a plateau by relaxing its atoms further, towards 0.001 eV/Å, and then its cell if they moved, and any fall of over 0.5 meV per formula unit was kept. The reversed states and any minimum on a route weren't tested so. The cations are in one fixed quasi-random arrangement. The 4f shell of Er is held in the core. Coordinations are Hoppe's effective ones, with their weighted bond lengths. The dopants' and vacancies' sites aren't searched again in the reversed state, so it can differ in energy. Uniform reversal is a climbing elastic band on which the rows of anions along c are held in step, as is the ions' net shift along a and b. The atoms are otherwise free. A barrier is its top over the starting state. That top wasn't tested for a second unstable direction, so a lower way may lie beside it. The polarisation is half the charge that a reversal moves along c, by Berry phases. Those phases, and the images' and the reversed state's energies, are at (¼, ¼, ¼). The steepest slope is the field along c at which the band's own path would run downhill throughout. Nothing is relaxed in a field, so it only estimates the intrinsic coercive field. Real films switch by nuclei and moving walls, at lower fields. The free path holds no atoms, and its barrier depends on the cell's size. It was searched with PET-MAD, on which its way between the saddles rests. The other methods have only the saddle that is highest in the main one.", "known_errors": ["The checks against measurements give mean differences, for r²SCAN+rVV10 unless another method is named. Our marks were set beforehand. A value's is in brackets, and changes between compositions or stresses have to be within 50% of their size, with 80% going the right way.", "The polarisation by the tetragonal route, against spontaneous ones inferred from Y-doped HfO2 films: 12% off on 3 values (mark 20%). This met our marks.", "That polarisation, against √3 times the remanent one of (111) HfO2 films with Ce, Y or Zr: 2.1 times as large on 5 values (mark 20%); the changes are 46% off; 2 of 2 go the right way. This missed our marks. A remanent value counts only the part of a film that is polar and switches.", "The steepest slope of a uniform reversal's energy against its polarisation, on the route where it's least, against the coercive fields along c of (111) HfO2 films with Ce, Y or Zr: 7.7 times as large on 5 values (mark 50%). This missed our marks. Films switch by nuclei and moving walls.", "Barriers have no measured values. Other dopants weren't checked, nor the effects of vacancies or strain.", "VASP's r²SCAN+rVV10 differs by 4% on 22 barriers (of 74 meV per formula unit on average).", "In undoped crystals, on 24 barriers (of 106 meV per formula unit on average), the differences from the RPA are 5% for r²SCAN+rVV10, 7% for r²SCAN, 5% for PBEsol, 9% for LDA and 12% for HSE06.", "The free path is searched twice, the second time harder, and the lower sound one is kept. ", "Our DFT code warns that the Berry phases' mesh is coarse, but 2×2×4 k-points changed 15 polarisations by 0.3% at most.", "Another quasi-random arrangement of the dopants changed 48 uniform barriers by 11% on average, and 37 meV per formula unit at most."], "starting_state": {"r²SCAN+rVV10": {"a_b_c_A": [5.261, 5.054, 5.089], "volume_per_cation_site_A3": 33.83, "by_element": {"Er": {"coordination": 6.4, "bond_A": 2.248, "bader_charge_e": 2.2}, "Hf": {"coordination": 6.7, "bond_A": 2.131, "bader_charge_e": 2.73}, "Zr": {"coordination": 6.6, "bond_A": 2.142, "bader_charge_e": 2.69}, "O": {"coordination": 3.4, "bond_A": 2.14, "bader_charge_e": -1.36}}, "mean_anion_shifts_from_fluorite_A": {"tetragonal_along_a": 0.344, "polar_along_c": 0.272, "antipolar_along_c": 0.268}}, "gap_eV": {"r²SCAN+rVV10": 3.78, "HSE06": 4.89}}, "uniform_reversal": {"by the tetragonal structure": {"motion": "The threefold oxygens go back through their fluorite sites, and the same layers end polar.", "barrier_meV_per_formula_unit": {"r²SCAN+rVV10": 46.0, "r²SCAN": 47.1, "PBEsol": 43.7, "LDA": 39.3, "HSE06": 44.7}, "polarisation_uC_per_cm2": {"r²SCAN+rVV10": 49.0, "r²SCAN": 47.4, "PBEsol": 49.6, "LDA": 51.6}, "steepest_slope_as_a_field_there_and_back_MV_per_cm": {"r²SCAN+rVV10": [10.7, 8.9], "r²SCAN": [11.2, 8.7], "PBEsol": [10.3, 8.6], "LDA": [9.6, 8.4]}, "reversed_state's_energy_meV_per_formula_unit": {"r²SCAN+rVV10": 14.6, "r²SCAN": 14.5, "PBEsol": 13.4, "LDA": 13.0}, "r²SCAN+rVV10": {"tetragonal_minimum": "yes", "anions'_mean_travel_against_the_cations_A": 0.536, "effective_charge_of_an_anion_over_that_travel_e": -1.96, "images": {"charge_switched_uC_per_cm2": [0.0, 6.0, 12.2, 19.1, 27.2, 35.3, 45.0, 58.5, 71.6, 77.9, 84.7, 91.5, 97.9], "energy_meV_per_formula_unit": [0.0, 6.1, 19.4, 32.7, 38.3, 34.5, 29.5, 37.3, 45.9, 42.8, 33.0, 20.6, 14.6], "largest_force_left_eV_per_A": 0.04}}, "top": {"r²SCAN+rVV10": {"a_b_c_A": [5.218, 5.086, 5.093], "volume_per_cation_site_A3": 33.79, "by_element": {"Er": {"coordination": 6.8, "bond_A": 2.262, "bader_charge_e": 2.21}, "Hf": {"coordination": 6.4, "bond_A": 2.125, "bader_charge_e": 2.73}, "Zr": {"coordination": 6.4, "bond_A": 2.142, "bader_charge_e": 2.69}, "O": {"coordination": 3.3, "bond_A": 2.14, "bader_charge_e": -1.36}}, "mean_anion_shifts_from_fluorite_A": {"tetragonal_along_a": 0.28, "polar_along_c": -0.113, "antipolar_along_c": -0.089}}, "gap_eV": {"r²SCAN+rVV10": 4.2, "HSE06": 5.32}}}, "with the layers changing roles": {"motion": "The spacer layers turn polar as the polar ones turn into spacers. Halfway is the Pbcn structure, or the tetragonal one where the antipolar shift vanishes.", "barrier_meV_per_formula_unit": {"r²SCAN+rVV10": 48.7, "r²SCAN": 48.4, "PBEsol": 46.6, "LDA": 43.1, "HSE06": 46.5}, "polarisation_uC_per_cm2": {"r²SCAN+rVV10": 48.9, "r²SCAN": 46.9, "PBEsol": 49.3, "LDA": 51.4}, "steepest_slope_as_a_field_there_and_back_MV_per_cm": {"r²SCAN+rVV10": [10.5, 9.3], "r²SCAN": [10.7, 8.9], "PBEsol": [10.4, 8.8], "LDA": [9.5, 8.3]}, "reversed_state's_energy_meV_per_formula_unit": {"r²SCAN+rVV10": 15.7, "r²SCAN": 15.0, "PBEsol": 16.0, "LDA": 17.2}, "antipolar_shift_near_halfway_A": {"r²SCAN+rVV10": 0.01, "r²SCAN": 0.01, "PBEsol": 0.01, "LDA": 0.01}, "r²SCAN+rVV10": {"anions'_mean_travel_against_the_cations_A": 0.536, "effective_charge_of_an_anion_over_that_travel_e": -1.96, "images": {"charge_switched_uC_per_cm2": [0.0, 5.2, 10.6, 16.6, 23.0, 29.9, 38.0, 46.9, 59.4, 70.8, 73.8, 80.6, 86.6, 92.3, 97.8], "energy_meV_per_formula_unit": [0.0, 4.3, 15.0, 28.0, 38.0, 41.3, 38.1, 35.1, 41.9, 48.7, 48.1, 41.3, 30.4, 20.1, 15.7], "largest_force_left_eV_per_A": 0.06}}, "top": {"r²SCAN+rVV10": {"a_b_c_A": [5.222, 5.089, 5.09], "volume_per_cation_site_A3": 33.82, "by_element": {"Er": {"coordination": 6.8, "bond_A": 2.264, "bader_charge_e": 2.21}, "Hf": {"coordination": 6.3, "bond_A": 2.124, "bader_charge_e": 2.73}, "Zr": {"coordination": 6.4, "bond_A": 2.141, "bader_charge_e": 2.69}, "O": {"coordination": 3.3, "bond_A": 2.139, "bader_charge_e": -1.36}}, "mean_anion_shifts_from_fluorite_A": {"tetragonal_along_a": 0.283, "polar_along_c": -0.107, "antipolar_along_c": 0.101}}, "gap_eV": {"r²SCAN+rVV10": 4.11, "HSE06": 5.22}}}, "across the cation planes": {"motion": "The threefold oxygens go on through a plane of cations, by the Pbcm structure. That moves charge the opposite way to the other two routes.", "barrier_meV_per_formula_unit": {"r²SCAN+rVV10": 147.4, "r²SCAN": 159.0, "PBEsol": 149.5, "LDA": 147.0, "HSE06": 177.5}, "polarisation_uC_per_cm2": {"r²SCAN+rVV10": 66.5, "r²SCAN": 67.6, "PBEsol": 66.3, "LDA": 66.3}, "steepest_slope_as_a_field_there_and_back_MV_per_cm": {"r²SCAN+rVV10": [17.4, 15.8], "r²SCAN": [18.0, 16.9], "PBEsol": [17.6, 16.5], "LDA": [18.2, 16.6]}, "reversed_state's_energy_meV_per_formula_unit": {"r²SCAN+rVV10": 3.4, "r²SCAN": 3.5, "PBEsol": 3.2, "LDA": 3.0}, "r²SCAN+rVV10": {"anions'_mean_travel_against_the_cations_A": 0.706, "effective_charge_of_an_anion_over_that_travel_e": -2.02, "images": {"charge_switched_uC_per_cm2": [0.0, 7.7, 18.0, 31.1, 47.8, 66.6, 84.7, 100.8, 114.7, 125.3, 133.1], "energy_meV_per_formula_unit": [0.0, 8.1, 39.8, 86.0, 128.7, 147.3, 129.6, 86.3, 40.1, 11.5, 3.4], "largest_force_left_eV_per_A": 0.05}}, "top": {"r²SCAN+rVV10": {"a_b_c_A": [5.294, 5.001, 4.997], "volume_per_cation_site_A3": 33.08, "by_element": {"Er": {"coordination": 6.2, "bond_A": 2.263, "bader_charge_e": 2.2}, "Hf": {"coordination": 6.2, "bond_A": 2.112, "bader_charge_e": 2.71}, "Zr": {"coordination": 6.1, "bond_A": 2.126, "bader_charge_e": 2.67}, "O": {"coordination": 3.1, "bond_A": 2.112, "bader_charge_e": -1.35}}, "mean_anion_shifts_from_fluorite_A": {"tetragonal_along_a": 0.357, "polar_along_c": 0.615, "antipolar_along_c": 0.616}}, "gap_eV": {"r²SCAN+rVV10": 3.78, "HSE06": 4.82}}}}, "easiest_uniform_route": {"r²SCAN+rVV10": "by the tetragonal structure", "r²SCAN": "by the tetragonal structure or with the layers changing roles (within 2 meV)", "PBEsol": "by the tetragonal structure", "LDA": "by the tetragonal structure", "HSE06": "by the tetragonal structure or with the layers changing roles (within 2 meV)"}, "lowest_free_path_found": {"search": "PET-MAD relaxed 14 paths, towards 3 reversed states. The one that was kept, by its r²SCAN+rVV10 top, began as the route by the tetragonal structure, taken as a moving front. It has 2 high summits in PET-MAD, of which r²SCAN+rVV10 refined 1.", "barrier_meV_per_formula_unit": {"r²SCAN+rVV10": 40.7, "r²SCAN": 41.2, "PBEsol": 38.4, "LDA": 34.0, "HSE06": 39.4}, "r²SCAN+rVV10": {"barrier_eV_per_cell": 1.3, "barrier_over_the_lowest_uniform_one": 0.88, "rows_of_oxygen_at_the_top": {"under a fifth of the way": 0, "on their way": 7, "over four fifths of the way": 1}}, "top": {"r²SCAN+rVV10": {"a_b_c_A": [5.215, 5.085, 5.095], "volume_per_cation_site_A3": 33.78, "by_element": {"Er": {"coordination": 6.9, "bond_A": 2.268, "bader_charge_e": 2.21}, "Hf": {"coordination": 6.4, "bond_A": 2.127, "bader_charge_e": 2.73}, "Zr": {"coordination": 6.5, "bond_A": 2.142, "bader_charge_e": 2.69}, "O": {"coordination": 3.3, "bond_A": 2.141, "bader_charge_e": -1.36}}, "mean_anion_shifts_from_fluorite_A": {"tetragonal_along_a": 0.282, "polar_along_c": -0.12, "antipolar_along_c": -0.095}}, "gap_eV": {"r²SCAN+rVV10": 4.23, "HSE06": 5.35}}}, "changes": {"from": "Hf0.5Zr0.5O2, stress-free", "the barrier to uniform reversal by the tetragonal structure, in meV per formula unit": {"r²SCAN+rVV10": -16.2, "r²SCAN": -14.0, "PBEsol": -15.5, "LDA": -17.6, "HSE06": -14.7, "methods_agree_on_the_sign": "yes"}, "the barrier to uniform reversal with the layers changing roles, in meV per formula unit": "Not compared, as the two cases' bands pass by different structures halfway.", "the barrier to uniform reversal across the cation planes, in meV per formula unit": {"r²SCAN+rVV10": -0.8, "r²SCAN": -2.8, "PBEsol": -2.9, "LDA": -1.3, "HSE06": -4.0, "methods_agree_on_the_sign": "too close to tell"}, "the barrier on the lowest free path found, in meV per formula unit": {"methods_agree_on_the_sign": "yes", "note": "The two paths lead to different reversed states, by different routes, which the methods can rank differently."}, "the polarisation that reverses by the tetragonal structure, in μC/cm²": {"r²SCAN+rVV10": -4.8, "r²SCAN": -4.6, "PBEsol": -4.9, "LDA": -5.1, "methods_agree_on_the_sign": "yes"}, "the polarisation that reverses across the cation planes, in μC/cm²": {"r²SCAN+rVV10": -0.8, "r²SCAN": -0.9, "PBEsol": -0.7, "LDA": -0.4, "methods_agree_on_the_sign": "yes"}}, "r²SCAN+rVV10_structure_at_the_top_by_the_tetragonal_structure": {"cell_A": [[10.435, 0.0, 0.0], [0.0, 10.172, 0.0], [0.0, 0.0, 10.185]], "fractional_positions": {"Er": "0.9912 0.0049 0.0242; 0.2504 0.5080 0.2795", "Hf": "0.9919 0.0060 0.5273; 0.0019 0.2544 0.7755; 0.9925 0.5018 0.5247; 0.0119 0.7503 0.2740; 0.2413 0.2449 0.5277; 0.2399 0.7411 0.5269; 0.5117 0.2408 0.2835; 0.4994 0.2504 0.7775; 0.5127 0.5111 0.0144; 0.4949 0.5023 0.5234; 0.5092 0.7408 0.2761; 0.7569 0.0079 0.7754; 0.7370 0.2465 0.0318; 0.7424 0.2443 0.5322; 0.7409 0.7567 0.0233", "Zr": "0.0132 0.2475 0.2753; 0.9941 0.5091 0.0288; 0.0039 0.7475 0.7767; 0.2534 0.0014 0.2734; 0.2531 0.9989 0.7698; 0.2368 0.2364 0.0098; 0.2552 0.5047 0.7774; 0.2435 0.7520 0.0229; 0.4945 0.0025 0.0221; 0.4901 0.0026 0.5236; 0.5017 0.7520 0.7682; 0.7626 0.0062 0.2802; 0.7595 0.5034 0.2770; 0.7582 0.5071 0.7758; 0.7450 0.7473 0.5236", "O": "0.1440 0.1242 0.1474; 0.1049 0.1103 0.3938; 0.1432 0.1119 0.6411; 0.1094 0.1270 0.8899; 0.1127 0.3720 0.1325; 0.1569 0.3545 0.3900; 0.0869 0.3592 0.6295; 0.1556 0.3654 0.8772; 0.1416 0.6273 0.1397; 0.1041 0.6195 0.4000; 0.1445 0.6108 0.6455; 0.1061 0.6188 0.8936; 0.0995 0.8674 0.1422; 0.1699 0.8579 0.3822; 0.0869 0.8596 0.6288; 0.1535 0.8653 0.8818; 0.3911 0.1583 0.1435; 0.3562 0.1341 0.4009; 0.3941 0.1296 0.6519; 0.3537 0.1226 0.8945; 0.4146 0.3883 0.3731; 0.3422 0.3811 0.6364; 0.3997 0.3754 0.9098; 0.4008 0.6156 0.1469; 0.3645 0.6443 0.4053; 0.3947 0.6258 0.6507; 0.3587 0.6280 0.8993; 0.3384 0.8996 0.1189; 0.4205 0.8983 0.3636; 0.3402 0.8822 0.6251; 0.4040 0.8840 0.8759; 0.6397 0.1136 0.1518; 0.6112 0.1126 0.4040; 0.6409 0.1215 0.6543; 0.6000 0.1346 0.9037; 0.5774 0.3646 0.1381; 0.6656 0.3567 0.3850; 0.5889 0.3652 0.6389; 0.6539 0.3817 0.8951; 0.6518 0.6168 0.1406; 0.6071 0.6087 0.3925; 0.6446 0.6168 0.6416; 0.6088 0.6322 0.8908; 0.5802 0.8532 0.1244; 0.6651 0.8533 0.3726; 0.5892 0.8637 0.6286; 0.6507 0.8827 0.8884; 0.8847 0.1454 0.1526; 0.8585 0.1365 0.4040; 0.8946 0.1360 0.6490; 0.8471 0.1446 0.8939; 0.8392 0.3942 0.1229; 0.9155 0.3942 0.3726; 0.8390 0.3899 0.6278; 0.9116 0.3972 0.8752; 0.8977 0.6366 0.1526; 0.8563 0.6327 0.4013; 0.8953 0.6337 0.6491; 0.8545 0.6362 0.9026; 0.8341 0.8895 0.1309; 0.9177 0.8930 0.3753; 0.8332 0.8986 0.6190; 0.8983 0.8868 0.8671"}}, "run_times": ["tighter r²SCAN+rVV10 relaxations of the phases in our DFT code, 12 runs (95 atoms): 47 to 352 s each on 8 vCPUs (AMD EPYC, Intel Xeon).", "one route's r²SCAN+rVV10 relaxations and elastic bands in our DFT code, with starts and steps from PET-MAD, 3 runs (95 atoms): 776 to 1,440 s each on 8 vCPUs (AMD EPYC).", "a search for paths with PET-MAD, and its r²SCAN+rVV10 saddles in our DFT code, 2 runs (95 atoms): 836 to 2,842 s each on 16 vCPUs (AMD EPYC).", "r²SCAN+rVV10 single points in our DFT code, with a search for lower electronic states and Bader charges (95 atoms): 757 s on 16 vCPUs (AMD EPYC).", "the phases, bands and saddle relaxed again in r²SCAN, in our DFT code, with steps from PET-MAD (95 atoms): 2,107 s on 8 vCPUs (AMD EPYC).", "tighter r²SCAN relaxations of the phases in our DFT code (95 atoms): 318 s on 8 vCPUs (Intel Xeon).", "r²SCAN single points in our DFT code, with a search for lower electronic states (95 atoms): 282 s on 16 vCPUs (AMD EPYC).", "the phases, bands and saddle relaxed again in PBEsol, in our DFT code, with steps from PET-MAD (95 atoms): 1,301 s on 8 vCPUs (AMD EPYC).", "tighter PBEsol relaxations of the phases in our DFT code (95 atoms): 344 s on 8 vCPUs (Intel Xeon).", "PBEsol single points in our DFT code, with a search for lower electronic states (95 atoms): 259 s on 16 vCPUs (AMD EPYC).", "the phases, bands and saddle relaxed again in LDA, in our DFT code, with steps from PET-MAD (95 atoms): 1,462 s on 8 vCPUs (AMD EPYC).", "tighter LDA relaxations of the phases in our DFT code (95 atoms): 242 s on 8 vCPUs (Intel Xeon).", "LDA single points in our DFT code, with a search for lower electronic states (95 atoms): 202 s on 16 vCPUs (AMD EPYC).", "HSE06 single points in our DFT code, with a search for lower electronic states (95 atoms): 64 s on one H200.", "r²SCAN+rVV10 single points in our DFT code, with a search for lower electronic states and Berry phases (95 atoms): 1,308 s on 16 vCPUs (AMD EPYC).", "r²SCAN single points in our DFT code, with a search for lower electronic states and Berry phases (95 atoms): 924 s on 16 vCPUs (AMD EPYC).", "PBEsol single points in our DFT code, with a search for lower electronic states and Berry phases (95 atoms): 533 s on 16 vCPUs (AMD EPYC).", "LDA single points in our DFT code, with a search for lower electronic states and Berry phases (95 atoms): 734 s on 16 vCPUs (AMD EPYC).", "r²SCAN+rVV10 single points in our DFT code, with a search for lower electronic states, 2 runs (95 atoms): 146 to 305 s each on 16 vCPUs (AMD EPYC, Intel Xeon)."]}